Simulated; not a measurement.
{"formula": "Ca2PdP3", "space_group": "P2_1/c", "property": "band gap", "method": {"name": "HSE06, without phonons or spin–orbit coupling", "program": "dft", "known_error": "In our tests HSE06 closed several narrow gaps, of up to 0.3 eV, and an optical one of 0.75 eV. A zero can also be false where the real crystal has a lower symmetry."}, "values": {"band_gap_eV": 0.0}, "structure": {"cell": {"a": 5.989, "b": 6.849, "c": 11.848, "beta": 95.31}, "sites": [["Ca", "4e", 0.128, 0.2292, 0.1724], ["Ca", "4e", 0.3543, 0.751, 0.562], ["Pd", "4e", 0.3628, 0.5741, 0.3165], ["P", "4e", 0.1418, 0.1265, 0.9228], ["P", "4e", 0.1748, 0.055, 0.4087], ["P", "4e", 0.4113, 0.5857, 0.806]], "relaxed_in": "r²SCAN", "starting_structure": "a guess, made by putting other elements into another crystal's structure, and relaxing or resizing it with learned potentials"}, "ground_state": {"method": "r²SCAN", "program": "dft", "energy_above_hull_meV_per_atom": 59, "band_gap_eV": 0.0, "magnetic_order": "none"}, "run_times": {"this_property": ["HSE06 single point with band energies (24 atoms, 36 k-points, bands at 13 k-points): 33 s on 32 vCPUs (AMD EPYC)."]}}